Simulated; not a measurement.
{"conductor": "Cu (fcc)", "boundary": "Σ7 (321)[-111] symmetric tilt boundary", "disorientation_deg": 38.2, "guest": "Si", "series": ["The resistance that guests add to the Σ7 (321)[-111] symmetric tilt boundary of Cu (fcc)", "The resistance that Si adds to conductors' grain boundaries"], "method": "Landauer transmission at zero bias between two semi-infinite perfect crystals, from plane-wave PAW DFT in our DFT code, in r²SCAN, PBEsol and LAK (the meta-GGA of Lebeda, Aschebrock and Kümmel), all on one structure. The junction's potential comes from a slab of 99 atoms, with about 15 Å or more of each crystal, k-points that span 38 Å or more, a Gaussian smearing of 0.1 eV and no search for lower electronic states. Each crystal's potential comes from a bulk run of its own. The plane waves fade out smoothly around 450 eV in r²SCAN, 360 eV in PBEsol and 570 eV in LAK. The conductance per area, G, is averaged over the electrons' energies at 300 K, with the atoms at rest, and is summed over 1,211 inequivalent k-points in r²SCAN, which the program refined. With G₁ and G₂ the perfect crystals' ballistic conductances, the specific resistance is 1/G − (1/G₁ + 1/G₂)/2, a formula that takes the arriving electrons' directions to be randomised. 1 fΩ m² is 10⁻¹⁵ Ω m². Those sizes and methods are of the cell with 4.18 guests per nm². The clean boundary has the same cutoffs, in its own repeat.", "structure_found_by": "The clean boundary is flat, ordered and at 0 K. 1,609 trials on interatomic potentials, ranked by the learned potential PET-MAD, proposed its forms. r²SCAN relaxed the best in a periodic bicrystal, whose boundaries are about 12 Å apart, and this is the lowest that ended soundly, or the simplest that ties with it. It was then set between two perfect crystals at r²SCAN's lattice, which were held at the offset of that bicrystal's grains, and r²SCAN relaxed the 18 Å between them again, in a slab with about 7 Å or more of each. At 1.05 guests per nm², a learned potential proposed the guest's sites, r²SCAN relaxed 8 of them, and the lowest sound one was taken. Each denser cell starts from that site in a smaller repeat, with no new search, so it needn't be the lowest form at its coverage, and whether it would form wasn't calculated. Every cell was relaxed as a bicrystal with guests at one of its two boundaries, whose grains could part and slide, and then between perfect crystals as the clean one was. The guests are an ordered array, and not a random one. The dilute guest had no moment over 0.1 μB, so no cell has spin.", "tests": "On 15 ordered grain boundaries in 11 conductors, 25 Å of each crystal in the slab changed the resistance by at most 0.5%. Relaxing a region about 10 Å thicker around each of those boundaries changed its resistance by at most 2%. As a second code, SIESTA with TBtrans repeated 200 of our smaller ordered boundaries in PBEsol, on the same structures and by the same formula. Of those, 95 had a guest, and 183 were drawn at random. It gave no result on 2 more. Our DFT code's whole resistance differed from SIESTA's by a median 1.3%, and by at most 20%. In seven null tests, in which the guest was the host's own atom in a shaken supercell, the resistance came within 1.5% of the clean boundary's, and our margin for a real change is twice that. Without the refined run, what the guests add in the main method moved by a median 0.2% of the clean boundary's resistance, and by at most 3%, in 51 cells of 19 cases. A null test at copper's coherent twin was then 3.6% off, so without that run the margin is 7% at a boundary that reflects under a tenth.", "lab_check": "We found no usable measurement of what a known amount of an impurity adds to a boundary's resistance. On elemental metals' clean boundaries this method missed its lab check, as in earlier studies, since real polycrystals resisted up to several times as much.", "the_dilute_site": {"about": "In r²SCAN, PBEsol and RPBE, on r²SCAN's structures, scaled to each method's lattice, at a fixed length and at 0 K. A negative energy favours the boundary over the guest's lowest site in the bulk. In 20 tests, twice the area moved such an energy by about 0.04 eV on average (3 to 6% of the mean size), and by 0.2 eV at most. The lab check above isn't of these energies.", "sort": "in place of Cu", "distance_from_the_boundary's_plane_A": 0.42, "segregation_energy_eV": {"r²SCAN": -0.39, "PBEsol": -0.39, "RPBE": -0.38}}, "by_coverage": [{"guests_per_nm2": 1.05, "guests'_spacing_along_their_rows_and_between_those_A": [9.1, 10.4], "doubts": ["Some of these results are doubtful; see the notes after them."], "results": {"r²SCAN": {"specific_resistance_fOhm_m2": 0.183, "conductance_per_fOhm_m2": 0.9462, "perfect_crystal's_ballistic_conductance_per_fOhm_m2": 1.14, "percent_of_channels_reflected": 17.3, "program's_estimate_of_the_k_sum's_error_in_the_conductance_percent": 0.5}, "PBEsol": {"specific_resistance_fOhm_m2": 0.178, "conductance_per_fOhm_m2": 0.9515, "perfect_crystal's_ballistic_conductance_per_fOhm_m2": 1.15, "percent_of_channels_reflected": 16.9, "program's_estimate_of_the_k_sum's_error_in_the_conductance_percent": 0.5}, "LAK": {"specific_resistance_fOhm_m2": 0.192, "conductance_per_fOhm_m2": 0.9364, "perfect_crystal's_ballistic_conductance_per_fOhm_m2": 1.14, "percent_of_channels_reflected": 18.0, "program's_estimate_of_the_k_sum's_error_in_the_conductance_percent": 0.5}}, "clean_boundary's_specific_resistance_fOhm_m2": {"r²SCAN": 0.157, "PBEsol": 0.155, "LAK": 0.162}, "added_resistance_fOhm_m2": {"r²SCAN": 0.026, "PBEsol": 0.023, "LAK": 0.03}, "added_as_percent_of_the_clean": {"r²SCAN": 17, "PBEsol": 15, "LAK": 19}, "agreement": "All 3 methods with a value have it raise the resistance, by 15% to 19%.", "in_r²SCAN": {"guest's_neighbours_within_1.25_times_its_shortest_bonds_A": {"Cu": [2.28, 2.31, 2.32, 2.37, 2.39, 2.42, 2.44, 2.46, 2.61]}, "widening_over_the_clean_boundary_A": -0.01, "grains'_slide_from_the_start_A": 0.02, "largest_change_in_a_distance_under_3.5_A_from_the_start_A": 0.02, "guest's_Bader_charge_e": 0.2}, "notes_on_the_results": {"doubts": ["In r²SCAN and PBEsol and LAK this cell or the clean one lacks the second, refined self-consistent run, so their difference is less sure."]}}, {"guests_per_nm2": 4.18, "guests'_spacing_along_their_rows_and_between_those_A": [4.4, 5.5], "doubts": ["Some of these results are doubtful; see the notes after them."], "results": {"r²SCAN": {"specific_resistance_fOhm_m2": 0.342, "conductance_per_fOhm_m2": 0.8212, "perfect_crystal's_ballistic_conductance_per_fOhm_m2": 1.14, "percent_of_channels_reflected": 28.1, "program's_estimate_of_the_k_sum's_error_in_the_conductance_percent": 0.5}, "PBEsol": {"specific_resistance_fOhm_m2": 0.329, "conductance_per_fOhm_m2": 0.8313, "perfect_crystal's_ballistic_conductance_per_fOhm_m2": 1.14, "percent_of_channels_reflected": 27.3, "program's_estimate_of_the_k_sum's_error_in_the_conductance_percent": 0.4}, "LAK": {"specific_resistance_fOhm_m2": 0.365, "conductance_per_fOhm_m2": 0.8052, "perfect_crystal's_ballistic_conductance_per_fOhm_m2": 1.14, "percent_of_channels_reflected": 29.4, "program's_estimate_of_the_k_sum's_error_in_the_conductance_percent": 0.5}}, "clean_boundary's_specific_resistance_fOhm_m2": {"r²SCAN": 0.157, "PBEsol": 0.155, "LAK": 0.162}, "added_resistance_fOhm_m2": {"r²SCAN": 0.186, "PBEsol": 0.173, "LAK": 0.202}, "added_as_percent_of_the_clean": {"r²SCAN": 119, "PBEsol": 112, "LAK": 125}, "agreement": "All 3 methods with a value have it raise the resistance, by 112% to 125%.", "in_r²SCAN": {"guest's_neighbours_within_1.25_times_its_shortest_bonds_A": {"Cu": [2.29, 2.31, 2.31, 2.36, 2.41, 2.42, 2.45, 2.46, 2.57]}, "widening_over_the_clean_boundary_A": -0.02, "grains'_slide_from_the_start_A": 0.12, "largest_change_in_a_distance_under_3.5_A_from_the_start_A": 0.11, "guest's_Bader_charge_e": 0.19}, "notes_on_the_results": {"doubts": ["In r²SCAN and PBEsol and LAK this cell or the clean one lacks the second, refined self-consistent run, so their difference is less sure."]}}], "the_boundary": {"about": "In r²SCAN, for the clean boundary in the periodic bicrystal. A bond joins atoms within 3.05 Å. An atom is disturbed if its neighbours lie, as a root mean square, over a tenth of the shortest bond from their places in either grain.", "lattice_constants_A": [3.576, 3.576, 3.576], "energy_J_m2": 0.951, "excess_volume_A3_per_A2": 0.25, "repeat's_area_A2": 23.9, "the_boundary's_plane_is": "no mirror or glide plane", "disturbed_atoms_per_nm2": 41.8, "net_bonds_missing_per_nm2": 16.7, "shortest_distances_A": {"bicrystal": {"Cu–Cu": 2.31}, "bulk": {"Cu–Cu": 2.53}}}, "structure_at_4.18_guests_per_nm2": {"guest's_place_among_the_atoms_between_counted_from_0": 18, "repeat_in_the_plane_A": [[4.1288, 3.8621, 0.0], [-2.0644, 3.8621, 0.0]], "lower_crystal": {"fills_the_heights_below_A": 3.209, "vectors_A": [[-2.0644, 3.8621, 0.0], [-4.1288, -3.8621, 0.0], [0.0, -2.4828, 0.4778]], "atoms_A": [["Cu", -0.84, 3.988, 6.315]]}, "atoms_between_A": [["Cu", 1.224, 3.439, 3.445], ["Cu", -0.841, 4.815, 3.925], ["Cu", -0.844, 2.332, 4.405], ["Cu", 3.285, 3.717, 4.88], ["Cu", 1.221, 5.098, 5.366], ["Cu", 1.219, 2.613, 5.829], ["Cu", -0.841, 3.987, 6.309], ["Cu", 3.279, 5.366, 6.804], ["Cu", 1.224, 6.764, 7.271], ["Cu", 1.226, 4.261, 7.762], ["Cu", 1.216, 1.777, 8.2], ["Cu", -0.84, 3.142, 8.698], ["Cu", 3.272, 4.567, 9.249], ["Cu", 1.235, 5.967, 9.619], ["Cu", 1.186, 3.374, 10.164], ["Cu", -0.858, 4.776, 10.529], ["Cu", -0.758, 2.361, 11.471], ["Cu", 3.23, 3.666, 11.715], ["Si", 1.248, 5.113, 11.761], ["Cu", -1.041, 4.789, 12.878], ["Cu", 0.941, 3.362, 13.241], ["Cu", 0.955, 6.011, 13.846], ["Cu", 3.017, 4.631, 14.116], ["Cu", -1.115, 3.195, 14.732], ["Cu", 0.927, 1.81, 15.22], ["Cu", 0.955, 4.296, 15.647], ["Cu", 3.01, 2.948, 16.154], ["Cu", 2.996, 5.405, 16.607], ["Cu", -1.117, 4.027, 17.118], ["Cu", 0.941, 2.652, 17.586], ["Cu", 0.941, 5.136, 18.048], ["Cu", 3.005, 3.758, 18.541], ["Cu", -1.124, 2.37, 19.014], ["Cu", 0.941, 0.996, 19.497], ["Cu", 0.941, 3.48, 19.971], ["Cu", 0.941, 5.959, 20.444], ["Cu", 3.006, 4.579, 20.932]], "upper_crystal": {"fills_the_heights_above_A": 21.166, "vectors_A": [[2.0644, -3.8621, 0.0], [4.1288, 3.8621, 0.0], [0.0, 2.4828, 0.4778]], "atoms_A": [["Cu", 3.005, 3.751, 18.538]]}}, "run_times": ["r²SCAN relaxation between two leads, in our DFT code (67 atoms): 10 s on one H200.", "r²SCAN relaxation of a bicrystal and its third vector, in our DFT code, 2 runs (200 atoms): 145 to 150 s each on 32 vCPUs (AMD EPYC, Intel Xeon).", "r²SCAN relaxation between two leads, in our DFT code (268 atoms): 25 s on one H100.", "r²SCAN transmission in our DFT code, 3 runs (99 to 396 atoms): 96 to 638 s each on one H100.", "PBEsol transmission in our DFT code, 2 runs (99 to 396 atoms): 96 to 639 s each on one H100.", "LAK transmission in our DFT code, 3 runs (99 to 396 atoms): 93 to 894 s each on one H100.", "PBEsol transmission in our DFT code (99 atoms): 2,897 s on 32 vCPUs (AMD EPYC).", "r²SCAN relaxation of a bicrystal and its third vector, in our DFT code, 2 runs (50 atoms): 54 to 173 s each on 16 vCPUs (Intel Xeon, Intel Xeon 6975P-C).", "r²SCAN relaxation between two leads, in our DFT code (67 atoms): 86 s on 32 vCPUs (AMD EPYC 9755)."]}